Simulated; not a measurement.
{"formula": "NaZnHf2F11", "space_group": "C2/m", "property": "effective masses", "method": {"name": "r²SCAN without spin–orbit coupling or phonons, as the bare bands' conductivity masses, averaged over each edge's carriers at 300 K", "program": "The DFT code and BoltzTraP2 26.3.1", "known_error": "We have no test on bands as narrow as its holes', whose masses depend strongly on the functional, and whose real carriers often hop as small polarons, while in our tests the electrons' masses of 12 semiconductors were 8% off HSE06's."}, "notes": ["A carrier's mass is the harmonic mean over directions.", "The distance to the next band is the least at one k-point, among the states within 0.1 eV of the edge.", "A density-of-states mass gives the effective density of states at 300 K, and can lie under the conductivity mass where a band isn't parabolic.", "Values are capped at 50 mₑ. A heavier mass is only rough, and the interpolation's noise can make it far too light.", "Coordinates of k are in the reciprocal axes of the conventional cell.", "The remaining notes are on the crystal's structure and ground state.", "The gap of a halide in r²SCAN is typically 25 to 35% too narrow, by our tests."], "caution": "Some of these results are doubtful; see the notes after them.", "structure": {"cell": {"a": 9.076, "b": 6.696, "c": 7.715, "beta": 116.21}, "sites": [["Na", "2a", 0, 0, 0], ["Zn", "2c", 0, 0, 0.5], ["Hf", "4i", 0.4936, 0, 0.764], ["F", "2d", 0, 0.5, 0.5], ["F", "4g", 0, 0.3288, 0], ["F", "4i", 0.2466, 0, 0.651], ["F", "4i", 0.2675, 0, 0.1079], ["F", "8j", 0.0171, 0.2053, 0.3128]], "relaxed_in": "r²SCAN", "starting_structure": "a calculated one from the Open Quantum Materials Database"}, "values": {"electron_mass_mₑ": 1.6, "electron_masses_by_direction_mₑ": {"at 10° from c": 1.3, "along b": 1.6, "at 10° from the normal to the bc plane": 2.0}, "electron_density_of_states_mass_mₑ": 1.3, "effective_density_of_conduction_states_at_300_K_per_cm3": 3.6e+19, "conduction_bottom_at": "Γ", "distance_to_the_next_conduction_band_eV": 0.07, "hole_mass_mₑ": 3.6, "hole_masses_by_direction_mₑ": {"along b": 1.2, "along c": "over 50", "normal to the bc plane": "over 50"}, "hole_density_of_states_mass_mₑ": 13, "effective_density_of_valence_states_at_300_K_per_cm3": 1.2e+21, "valence_top_at": "zone-boundary point k = (1, 0, −0.5)", "distance_to_the_next_valence_band_eV": 0.11}, "ground_state": {"method": "r²SCAN", "program": "dft", "energy_above_hull_meV_per_atom": 0, "magnetic_order": "none"}, "notes_on_the_results": {"notes": ["Holes, whose edge lies at the zone-boundary point k = (1, 0, −0.5): 1.20 mₑ along b, 180 along c and over 2900 normal to the bc plane, with a harmonic mean of 3.57. Their density-of-states mass, with all bands and valleys, is 13.4 mₑ. At the edge's own wavevector, the next band lies 0.28 eV lower. Among the states within 0.1 eV of the edge, that vertical distance falls to about 0.11 eV.", "HSE06 puts the valence top at zone-boundary point k = (0, 0, 0.5), so the holes' masses may differ from these."]}, "run_times": {"this_property": ["r²SCAN single point with band energies, 5 runs (15 atoms, 48 k-points): from 7 s (bands at 72 k-points) to 22 s (bands at 320 k-points) on 16 vCPUs (Intel Xeon), summing to 79 s.", "BoltzTraP2, band interpolation and Boltzmann transport (15 atoms, 4 bands, 584 irreducible k-points): 8 s on 4 vCPUs (AMD EPYC).", "Together these used 22 vCPU-minutes."]}}